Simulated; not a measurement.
{"formula": "FeRh4Ge2", "space_group": "R-3m", "property": "orbital make-up of the electronic states", "method": {"name": "r²SCAN, with Löwdin's projections of the states", "program": "our DFT code", "known_error": "In our tests on 61 crystals, our DFT code and VASP agreed within 0.05 eV on a centre and 1 point on a share nine times in ten, but another choice of orbitals often changes a share by 10 to 60% of itself, and typically moves a centre by 0.1 eV, or by 0.3 for an early metal's d and 0.7 for a metal's p."}, "notes": ["Our DFT code projects the states on free atoms' orbitals, made orthogonal by Löwdin's method, and our own script averages over energy, so counts and shares are approximate.", "A shell's centre is the mean energy of the middle 80% of its filled states, over all its element's atoms, and its marks are the means around their 10% and 90% points. Its count includes its share of the bonds, so a formally empty shell has one too.", "Energies are from the Fermi level, and states are counted down to −12 eV, or −17 for Ge 4s and Ge 4p. A shell may have gaps between its marks, so its centre is a mean and needn't be a level. Weight in a distant band can pull a mark far out, and the centre too.", "Densities of states are of both spins, and are converged to about 5%, except beside narrow peaks and in dips. Those at the Fermi level are averaged over about 0.1 eV, so beside a steep edge they take in its tail.", "The rest of the states lies in shells that aren't named, such as most elements' outer s, or in no orbital, as between the atoms. Most metals' empty p shells aren't projected on, so their neighbours' counts and shares take in part of that weight.", "The remaining notes are on the crystal's structure and ground state.", "r²SCAN can give a metal moments that are too large, or that the real one lacks, and can choose the wrong order."], "values": {"filled_shells": {"Fe 3d": {"electrons_per_atom": 6.4, "centre_eV": -3.97, "lower_mark_eV": -5.8, "upper_mark_eV": -1.5}, "Rh 4d": {"electrons_per_atom": 8.4, "centre_eV": -2.78, "lower_mark_eV": -5.3, "upper_mark_eV": -1.0}, "Ge 4s": {"electrons_per_atom": 1.4, "centre_eV": -9.71, "lower_mark_eV": -10.7, "upper_mark_eV": -4.2}, "Ge 4p": {"electrons_per_atom": 2.8, "centre_eV": -4.39, "lower_mark_eV": -6.3, "upper_mark_eV": -1.7}}, "states_at_the_fermi_level_per_eV_per_atom": 0.29, "mean_states_per_eV_per_atom_in_ranges_from_the_fermi_level": {"−1.5 to 0 eV": 0.85, "−0.3 to 0 eV": 0.42, "0 to 0.3 eV": 0.16, "0 to 1.5 eV": 0.65}, "shares_at_the_fermi_level_percent": {"Rh 4d": 60, "Fe 3d": 21, "Ge 4p": 10, "Ge 4s": 2, "the rest": 7}, "states_at_the_fermi_level_per_eV_per_atom_of_its_element": {"Fe 3d": 0.43, "Rh 4d": 0.31, "Ge 4s": 0.022, "Ge 4p": 0.11}}, "structure": {"cell": {"a": 4.143, "c": 20.378}, "sites": [["Fe", "3a", 0, 0, 0], ["Rh", "6c", 0, 0, 0.1241], ["Rh", "6c", 0, 0, 0.3739], ["Ge", "6c", 0, 0, 0.2451]], "relaxed_in": "r²SCAN", "starting_structure": "a calculated one from the Alexandria database"}, "ground_state": {"method": "r²SCAN", "program": "our DFT code", "energy_above_hull_meV_per_atom": 0, "magnetic_order": "ferromagnetic"}, "notes_on_the_results": {"notes": ["Within 1.5 eV of the Fermi level the density of states, per eV and atom and averaged over about 0.1 eV, is highest (1.32) at −1.05 eV. Within 1.5 eV of the Fermi level it is lowest (0.11) at +0.30 eV."]}, "run_times": {"this_property": ["Our DFT code, r²SCAN single point with density of states (7 atoms, 10×10×10 k-mesh, 19×19×19 k-mesh for the density of states, spin-polarised): 60 s on 16 vCPUs (AMD EPYC)."]}}